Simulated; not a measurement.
{"material": "amorphous Mo₇₀N₃₀", "nominal_atomic_percent": {"Mo": 70, "N": 30}, "how_its_cells_were_made": "The learned potential PET-MAD-S 1.6 cooled 6 melts of about 100 atoms (starting temperature 3000 to 3300 K) at 66 to 220 K/ps, with its pressure corrected to DFT's, to 45% of their starting temperature, and then to 300 K in a few ps. VASP, in r²SCAN at one k-point, without spin, then relaxed each glass's atoms and volume at 0 K. Springs keep nitrogen atoms from pairing while a cell is hot, so a real melt might lose that nitrogen as gas. So fast a quench leaves more disorder than a real glass has, and the composition may really crystallise or unmix.", "cell": "Number 4 of 6. One cell's values scatter about the glass's.", "atoms_in_the_cell": {"Mo": 70, "N": 30}, "structure": {"method": "A learned potential's quench, relaxed in r²SCAN by VASP.", "cubic_cell_side_angstrom": 10.918, "positions_angstrom": {"Mo": [[2.3, 1.75, 1.97], [1.86, 7.41, 2.4], [4.54, 6.48, 7.44], [2.44, 4.95, 2.52], [5.96, 7.45, 5.42], [8.63, 2.09, 1.78], [10.85, 9.3, 1.08], [4.02, 3.3, 3.93], [2.7, 5.53, 9.12], [3.46, 9.32, 5.7], [0.08, 5.73, 4.12], [3.57, 3.82, 6.64], [0.08, 6.03, 1.12], [8.77, 7.35, 0.26], [5.63, 8.84, 0.64], [6.58, 5.37, 10.43], [8.41, 5.19, 2.41], [3.8, 9.78, 9.33], [4.24, 3.07, 0.99], [2.23, 1.16, 4.74], [7.62, 2.83, 7.43], [10.15, 7.21, 6.51], [1.96, 10.03, 3.26], [1.65, 3.98, 0.14], [10.0, 8.72, 9.05], [0.98, 10.53, 9.56], [5.91, 0.71, 0.8], [4.7, 3.75, 9.08], [5.95, 0.59, 9.0], [3.03, 1.53, 10.01], [7.8, 1.3, 4.55], [6.32, 9.85, 4.55], [1.49, 5.84, 6.82], [1.23, 3.18, 8.24], [10.37, 1.9, 6.19], [1.85, 8.37, 7.86], [7.22, 8.82, 9.25], [7.64, 5.88, 7.95], [5.58, 5.71, 3.55], [9.29, 4.23, 0.09], [0.06, 1.76, 0.26], [1.93, 7.81, 10.57], [6.25, 3.77, 5.29], [3.11, 6.23, 4.85], [8.06, 0.17, 7.02], [5.63, 9.42, 7.28], [0.04, 3.55, 2.43], [10.53, 5.45, 8.96], [4.48, 8.5, 3.09], [1.27, 3.68, 5.11], [9.93, 7.75, 2.87], [0.91, 8.38, 5.07], [10.42, 0.85, 3.4], [4.53, 0.64, 3.14], [8.11, 10.17, 2.22], [2.47, 0.57, 7.36], [8.84, 10.81, 10.57], [7.28, 2.58, 10.23], [9.8, 1.98, 8.79], [5.07, 0.95, 5.89], [9.11, 3.48, 4.3], [9.09, 9.45, 4.63], [8.26, 6.1, 4.95], [9.86, 4.44, 6.66], [10.75, 10.15, 6.96], [4.13, 6.22, 0.73], [8.08, 8.53, 6.8], [2.95, 10.0, 0.94], [7.27, 7.65, 2.84], [6.44, 3.15, 2.67]], "N": [[6.44, 7.44, 7.64], [1.09, 2.27, 3.55], [9.85, 0.31, 1.4], [3.82, 8.3, 10.78], [6.78, 7.41, 10.54], [5.06, 2.02, 10.3], [7.39, 4.04, 0.98], [3.83, 8.47, 7.66], [9.68, 0.3, 5.29], [0.24, 7.16, 8.26], [4.55, 4.56, 2.2], [4.83, 5.42, 5.67], [10.82, 3.44, 9.85], [6.02, 10.09, 2.37], [1.73, 0.6, 0.36], [0.49, 1.0, 7.9], [8.59, 5.76, 9.73], [4.71, 5.79, 9.57], [1.16, 5.9, 10.36], [3.1, 2.44, 8.13], [5.51, 7.2, 1.92], [7.79, 4.64, 6.37], [6.85, 10.28, 10.51], [2.79, 8.21, 4.14], [10.91, 9.55, 3.42], [1.61, 10.36, 5.71], [7.94, 1.15, 8.87], [6.7, 4.08, 8.87], [5.81, 2.01, 4.27], [4.47, 0.17, 7.72]]}}, "density": {"method": "The volume that VASP's r²SCAN gave after the learned potential's quench.", "known_error": "Against 31 measured amorphous metals it was 3% high on average, and its root-mean-square error in a change was 9%.", "g_per_cm3": 9.11}, "resistivity": {"method": "Calculated by the Kubo–Greenwood formula, in r²SCAN without spin, by our plane-wave PAW DFT code, at 500 eV on a shifted 3×3×3 mesh. The formula's delta function is broadened to a half-width of 0.1 eV at 1/e of its height. The conductivity is averaged over the axes. The structure is VASP's relaxed one, with no thermal motion, so the temperature enters only by the Fermi function. Spin–orbit coupling, localisation beyond the cell, and a real sample's impurities, voids and surfaces are left out.", "known_error": "It narrowly missed our bar on 93 measured amorphous metals with under 40% of Mn, Fe and Co. It was about 10% low on average, and the root-mean-square error of the logarithm was 26% (32% among films), against 53% for one constant. By a split made afterwards, the 71 that are based on transition metals give 21% against 28%, with 83% of clearly different pairs in the right order, where our bar is 85%. All ten that measure over 300 µΩ cm came out at 0.4 to 0.7 of that. Only one of the 93 held nitrogen, and none was a boride or phosphide of an early transition metal.", "cautions": ["Some of these results are doubtful; see the notes after them."], "at_300_k_microohm_cm": 173.0, "at_other_broadenings_microohm_cm": {"0.05 eV": 183.0, "0.2 eV": 163.0, "0.4 eV": 148.0}, "notes_on_the_results": {"cautions": ["In this cell, the program found no broadening at which the conductivity is level at 300 K.", "Among the checked alloys that were calculated at 100 to 200 µΩ cm, one constant did as well as this method (22%), so a small difference from another such alloy may not be real."]}}, "density_of_states": {"method": "Our sums over the same levels, in r²SCAN without spin, by our plane-wave PAW DFT code, each broadened by exp(−x²/s²) with s = 0.15 eV, and counting both spins.", "known_error": "It wasn't checked against measurements. A measured Sommerfeld coefficient is larger than the bare one, by the electrons' coupling to vibrations and spins.", "at_the_fermi_level_per_ev_and_atom": 0.55}, "run_times": ["r²SCAN ground state and Kubo–Greenwood sums in our DFT code (100 atoms): 172 s on 16 vCPUs (AMD EPYC)."]}